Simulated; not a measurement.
{"formula": "CaSi2O5", "space_group": "P-1", "property": "point defect", "of": {"defect": "interstitial Si"}, "method": {"name": "HSE06 supercell at one k-point, with the atoms held where r²SCAN left them after a search in PBEsol, and corrected for its size", "program": "VASP 6.6.1, with our DFT code for the band gap and the permittivities, and pydefect 0.10.1 for the correction"}, "notes": ["Charges from +4 to −2 were calculated, in a supercell of 128 atoms whose images lie 10.4 Å apart. There, at one mean-value k-point, away from Γ, VASP relaxed 26 defect structures with PBEsol, and then, with r²SCAN, the best at each charge that the defect held. A relaxation stops, often at its first step in the second functional, once it is predicted to gain under 4 meV more in the first or 8 meV in the second, and that gain is counted. One that runs out of steps may have up to 50 meV left. The size correction (after Kumagai and Oba) uses a static permittivity of 8.5 to 10.2 by axis.", "Each charge's spin was chosen at a k-point that splits degenerate levels, and in PBEsol unless another came close there, so a higher one may be the true one. Only its likeliest places were calculated, so a lower one may have been missed. Only the nearest neighbours are listed, so longer bonds may be left out.", "The remaining notes are on the crystal's structure and ground state.", "The measured crystal that matches it was made under high pressure, and may be only metastable at normal pressure.", "The gap in r²SCAN is typically 20 to 30% too narrow, by our tests."], "caution": "Some of these results are doubtful; see the notes after them.", "values": {"host_band_gap_eV": 6.94, "stable_charges": [4, 2, 1, 0, -1, -2], "further_charges_may_be_stable": true, "transition_levels": [{"charges": "+4/+2", "above_valence_band_eV": 3.15, "below_conduction_band_eV": 3.79}, {"charges": "+2/+1", "above_valence_band_eV": 4.03, "below_conduction_band_eV": 2.91}, {"charges": "+1/0", "above_valence_band_eV": 4.26, "below_conduction_band_eV": 2.67}, {"charges": "0/-1", "above_valence_band_eV": 5.35, "below_conduction_band_eV": 1.59}, {"charges": "-1/-2", "above_valence_band_eV": 5.81, "below_conduction_band_eV": 1.13}]}, "structure": {"cell": {"a": 6.52, "b": 7.243, "c": 7.55, "alpha": 69.52, "beta": 81.62, "gamma": 84.79}, "sites": [["Ca", "2i", 0.113, 0.5291, 0.2134], ["Ca", "2i", 0.318, 0.9587, 0.3202], ["Si", "1a", 0, 0, 0], ["Si", "1h", 0.5, 0.5, 0.5], ["Si", "2i", 0.1581, 0.1841, 0.5785], ["Si", "2i", 0.3, 0.7468, 0.778], ["Si", "2i", 0.3739, 0.3015, 0.93], ["O", "2i", 0.025, 0.8477, 0.2417], ["O", "2i", 0.0696, 0.199, 0.387], ["O", "2i", 0.1204, 0.8054, 0.9339], ["O", "2i", 0.2167, 0.496, 0.9002], ["O", "2i", 0.2496, 0.3998, 0.5386], ["O", "2i", 0.2537, 0.1002, 0.9853], ["O", "2i", 0.3263, 0.9985, 0.6338], ["O", "2i", 0.3846, 0.6893, 0.5809], ["O", "2i", 0.4499, 0.6573, 0.2554], ["O", "2i", 0.4779, 0.2761, 0.1231]], "relaxed_in": "r²SCAN", "starting_structure": "a measured one from the Crystallography Open Database"}, "ground_state": {"method": "r²SCAN", "program": "our DFT code", "energy_above_hull_meV_per_atom": 62, "magnetic_order": "none"}, "notes_on_the_results": {"notes": ["VASP then ran HSE06 on seven of the defect's structures and on the perfect cell, with the atoms held. Those are the states that were stable in r²SCAN or might become so, and the hybrid hasn't tested any other charge. The valence-band top is the perfect cell's highest level, moved by r²SCAN's step from its k-point to the true top, and the gap of 6.9 eV is HSE06's by our DFT code.", "As the Fermi level rises through the gap, the defect's charge goes from +4 to +2, then +1, then 0, then −1, then −2. (+4/+2) lies 3.15 eV above the valence-band top and 3.79 eV below the conduction-band bottom. It takes more than one electron at once, but there the charge +3 lies 0.03 eV higher, so near that a negative U isn't shown. (+2/+1) lies 4.03 eV above the valence-band top and 2.91 eV below the conduction-band bottom. (+1/0) lies 4.26 eV above the valence-band top and 2.67 eV below the conduction-band bottom. (0/−1) lies 5.35 eV above the valence-band top and 1.59 eV below the conduction-band bottom. (−1/−2) lies 5.81 eV above the valence-band top and 1.13 eV below the conduction-band bottom.", "Counting from the valence-band top, the study from r²SCAN's energies, in the same gap, has (+4/+3) at 2.95 eV; (+3/+2) at 3.23 eV; (+2/+1) at 4.01 eV; (+1/0) at 4.32 eV; (0/−1) at 5.24 eV; (−1/−2) at 5.85 eV.", "At a charge of +2, it has 3 O at 1.71 to 1.91 Å, and one Ca atom has moved 0.7 Å away from it. At a charge of +1, with one unpaired electron and 54% of the atoms' spin on one Si, it has 3 O at 1.75 to 2.14 Å. At a charge of 0, it has 2 O at 1.66 to 1.85 Å, and one O atom has moved 1.1 Å away from it. At a charge of +4, it has 4 O at 1.56 to 1.67 Å, and one Ca atom has moved 0.9 Å away from it. At a charge of −1, with one unpaired electron and 47% of the atoms' spin on one Si, it has 1 O at 1.65 Å, and one O atom has moved 1.3 Å away from it.", "The charge +1 is stable by only 0.11 eV, which is within this method's error, so it may not be stable at all. HSE06 often makes so wide a gap too narrow, by a few tenths of an eV or, in the widest, by over 2 eV, so levels may lie further from one edge or both than is given, and one just inside the true gap may be missed.", "Another form of this crystal is 1 meV per atom lower, so this one may be unstable to a distortion that this supercell can't hold."], "on_the_method": {"known_error": "This sort of defect wasn't checked systematically, but donors' levels deeper than 0.1 eV were 0.3 eV from measured ones on average, and anion vacancies' 0.5 eV."}}, "run_times": {"this_property": ["Our DFT code, r²SCAN single point (32 atoms, 36 k-points): 7 s on 16 vCPUs (AMD EPYC).", "Our DFT code, HSE06 single point with band energies (32 atoms, 18 k-points, bands at 2 k-points): 1.8 min on 16 vCPUs (AMD EPYC).", "Our DFT code, r²SCAN single point with band energies (32 atoms, 60 k-points, bands at 4 k-points): 11 s on 16 vCPUs (AMD EPYC).", "Our DFT code, r²SCAN DFPT Γ-point phonons, permittivity and Born charges with their ground state (32 atoms, 36 k-points, further k-points of its own for the field's response): 86 s on 16 vCPUs (AMD EPYC).", "pydefect, finite-size charge corrections, 33 runs: 2 to 4 s each on 4 vCPUs, summing to 92 s.", "Its runs, timed or not, include those on the perfect crystal, and the semilocal search for the defect's structures."]}}